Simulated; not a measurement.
{"formula": "Na3PaGe2Te6", "space_group": "C2/m", "property": "refractive index and optical absorption", "method": {"name": "r²SCAN+rVV10 by independent particles, moved to HSE06's gap, without excitons, local fields, phonons or spin–orbit coupling", "program": "dft", "known_error": "In our tests on 54 crystals with direct gaps over 1.2 eV, it missed the refractive index measured below the gap by 3% on average, while Abbe numbers were about a quarter too high, and absorption near the edge was often only half the measured."}, "notes": ["If p, d or f levels of Pa and Te form a band edge, spin–orbit coupling mixes them, which can brighten a weak or forbidden transition, though not one that parity forbids, and can shrink the spread between polarisations. r²SCAN+rVV10 misplaces the f levels of Pa, so the transitions from or to them are unreliable.", "The onsets share the error of HSE06's gap. In our three tests on gaps that end in an empty f level, HSE06 without spin–orbit coupling lay 0 to 1.1 eV above the measured optical gap.", "Coordinates of k are in the reciprocal axes of the conventional cell.", "The remaining notes are on the crystal's structure and ground state.", "Few compounds of Pa have been made, so a missing competing phase is likelier than usual.", "Without spin–orbit coupling, a narrow gap in r²SCAN+rVV10 of a compound of Sb, Te, Hg or Tl can be too wide as well as too narrow.", "With spin–orbit coupling a gap in r²SCAN+rVV10 is usually too narrow, so it needn't be nearer the real one than the gap without."], "caution": "Some of these results are doubtful; see the notes after them.", "structure": {"cell": {"a": 7.56, "b": 13.095, "c": 7.688, "beta": 109.1}, "sites": [["Na", "2a", 0, 0, 0], ["Na", "4g", 0, 0.3317, 0], ["Pa", "2d", 0, 0.5, 0.5], ["Ge", "4h", 0, 0.1663, 0.5], ["Te", "4i", 0.2417, 0, 0.7252], ["Te", "8j", 0.2416, 0.3333, 0.7251]], "relaxed_in": "r²SCAN+rVV10", "starting_structure": "a calculated one from the Alexandria database"}, "values": {"refractive_index_at_long_wavelengths": 3.18, "electronic_permittivity": 10.1, "refractive_index_at_589_nm": 4.33, "refractive_index_at_589_nm_by_polarisation": {"perpendicular to the ab plane": 3.25, "along a": 4.73, "along b": 4.81}, "birefringence_at_long_wavelengths": 0.547, "birefringence_at_589_nm": 1.562, "abbe_number": null, "onset_of_direct_absorption_at_1_per_μm_eV": 1.89, "onset_above_band_gap_eV": 0.26, "onset_of_direct_absorption_at_10_per_μm_eV": 2.14, "direct_absorption_at_589_nm_per_μm": 7.0, "efficiency_of_an_ideal_solar_cell_0.5_μm_thick_by_direct_absorption_percent": 22.0}, "ground_state": {"method": "r²SCAN+rVV10", "program": "dft", "energy_above_hull_meV_per_atom": 17, "magnetic_order": "none"}, "notes_on_the_results": {"notes": ["Every transition is moved up by 0.62 eV, which makes the least direct gap 1.71 eV, as in HSE06. The band gap in HSE06 is 1.63 eV, and without phonons nothing is absorbed between the two.", "The transition across r²SCAN+rVV10's least direct gap, at the zone-boundary point k = (0, 1, 0), is forbidden or nearly so: its Kane energy 2|p|²/m is under 0.01 eV. The first transition at that point whose mean Kane energy is 1 eV or more lies 1.12 eV higher.", "Some polarisation reaches 1 per μm at 1.86 eV, and at 1.96 eV all of them do, a spread of 0.09 eV. The first polarisation lies along b and the last at 8° from c, 90° apart.", "Up to 9 eV, the mean ε₂, smoothed by 0.1 eV, has peaks of 15 at 3.2 eV, 18 at 4.5 eV and 6.0 at 6.7 eV.", "Light of 589 nm lies above the direct gap, so the index there is the real part of a complex one, which we haven't tested and which can change fast with the wavelength. The mean index doesn't rise from 656 nm to 486, where it is 3.90 and 3.83, so it has no Abbe number.", "Sunlight (AM1.5G) offers 24.7 mA/cm² above the band gap of 1.63 eV, of which a film 500 nm thick on a mirror, with no reflection at its front, absorbs 18.1 by direct transitions. With only the radiative loss of a perfect absorber with that gap, a film's efficiency would be 22.0%.", "Spin–orbit coupling, which is left out, narrows the least direct gap by 0.15 eV, and may move the onsets by as much."]}, "run_times": {"this_property": ["HSE06 single point with band energies (12 atoms, 36 k-points, bands at 5 k-points): 2.5 min on 16 vCPUs (Intel Xeon).", "r²SCAN+rVV10 single point with independent-particle optics (12 atoms, 60 k-points, 158 bands, k·p interpolation between the k-points): 2.5 min on 4 vCPUs (Intel Xeon).", "r²SCAN+rVV10 single point with independent-particle optics (12 atoms, 60 k-points, 1 k-point for the optics, 32 empty bands): 74 s on 4 vCPUs (Intel Xeon).", "Together these used 55 vCPU-minutes."]}}